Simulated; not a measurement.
{"title": "HBr splitting its H–Br bond, from starts over Y and O, on bare bixbyite Y₂O₃(111)", "sort": "an etchant's dissociation", "process": "chemical etching, by neutral molecules or atoms in a vacuum, with no ions, light or solvent", "equation": "the surface + HBr(g) → Br (on 3 Y) + H (on 1 O)", "notation": "A star marks an atom that is bound to the rest of the solid, a dot a dangling bond, and (g) one molecule or atom in the gas.", "surface": "bare bixbyite Y₂O₃(111).", "molecules": ["HBr, hydrogen bromide"], "series": [{"series": "A molecule parts over two of the surface's atoms (the proton's relay: none; the surface: bare bixbyite Y₂O₃(111); the atoms to which its halves are drawn: Y and O)", "what_changes": "the etchant", "here": "HBr"}, {"series": "A molecule parts over two of the surface's atoms (the etchant: HBr; the proton's relay: none; the atoms to which its halves are drawn: a cation and O)", "what_changes": "the surface and its site", "here": "bare bixbyite Y₂O₃(111); Y and O"}, {"series": "A molecule parts over two of the surface's atoms (the etchant: HBr; the proton's relay: none; the surface: bare bixbyite Y₂O₃(111); the atoms to which its halves are drawn: Y and O; the earlier steps' gas: HBr)", "what_changes": "the number of earlier steps on that atom", "here": "0"}], "method": {"slab": "The slab was cut from the bulk crystal, with 3 trilayers, of which the lowest is held. Its back is bare and relaxed. For this record DFT relaxed all but the 40 held atoms of the slab's 120 (Y₄₈O₇₂), in a periodic cell of 14.97 by 14.97 Å at 120° (1.94 nm²) that is 25 Å high. The cell's sides and the held atoms' places were set beforehand, with our DFT code, another plane-wave PAW code.", "dft": "Plane-wave PAW DFT in VASP 6.6.1, with a cutoff of 500 eV, the Γ point alone, Gaussian smearing of 0.01 eV and a dipole correction. Each gas is one molecule in a box, at the same cutoff. The PAW datasets are VASP's Br_GW, H_GW, O_GW_new and Y_sv, whose projectors are applied in real space on slabs. Structures were converged on r²SCAN+rVV10's own forces, to 0.03 eV/Å unless a doubt says otherwise, by our optimiser, in which a learned potential only chooses the next point. Each energy is then a single point from a fresh start, with its total moment held at a whole number. Where a closed shell on a slab had orbitals that polarise easily, or a narrow gap, a start with opposed moments was tried too, and a triplet if that won, if the gap was narrow or, in r²SCAN+rVV10, if one atom had filled and empty levels close together. A molecule with a small gap was tried at other total moments. Other methods began from r²SCAN+rVV10's moments, and on a slab kept an open shell's total. The lowest state is given, and that search can miss a lower one. The values in HSE06-D3(BJ), rev-vdW-DF2 and RPBE are such single points on r²SCAN+rVV10's structures, and not those methods' own minima or saddles. RPBE has no dispersion term, so can put a state that dispersion binds, as it does a large adsorbed molecule, far too high. Short launches in RPBE start each run, seed its spins, and print the charges of r²SCAN+rVV10's orbitals, which they then hold still. Their energies and forces, of which VASP can warn, aren't used. HSE06's exact exchange is on VASP's coarser grid (PRECFOCK = Fast), which by an estimate puts about 1% of such cases off by 0.02 to 0.05 eV, or over 10% of a small value.", "search": "Paths were searched with the potential PET-MAD (PET-MAD-S 1.6, learned from r²SCAN without spin), with D3(BJ) added. From 10 choices of reacting atoms it relaxed 80 poses with the bonds half made, tried to climb from 15 of them to saddles, and drove the bonds from 10 other starts, and found 10 paths, repeats included. The choices were of these sorts: over two bonded atoms; over two atoms that aren't bonded. One of the lowest paths was then tried in DFT. A lower path, or another reaction altogether, may exist. Any barrier between the gas and the path's start wasn't searched for in DFT. Beside those counts, a second search from 32 new starts, with another learned potential, offered DFT no further path.", "zero_point_terms": "They are harmonic, from the vibrations of 10 atoms at and around the reacting bonds, with all the others held. DFT's are from central differences of 0.03 Å, which soften the turning of an X–H, so that a free H₂'s or HF's reads up to about 200i cm⁻¹. "}, "known_errors": ["This sort of step hasn't been checked against measurements. Where 17 saddles from the same search were set against experiments, mostly for small molecules on silicon and metals, r²SCAN+rVV10's energy from the gas was off by 0.38 eV on average (70% of their mean size), and too low in 16. These checks, and any counts of repeated searches, are from calculations in our DFT code, another code. The quickest 26 of 28 steps that were searched afresh in both codes had the same sort of outcome, though in one a search found only a part of the path. Their r²SCAN+rVV10 barriers and other energies differed by a mean 0.018 eV (under 2%), and by at most 0.05 eV but for two reaction energies (0.13 and 0.28 eV), whose searches probably found different products. The other 2 weren't compared.", "In a random 44 steps with a whole barrier, a harder search from another seed moved that by a mean 0.04 eV (3%), and lowered no highest saddle by over 0.05 eV, but in two it found only a barrier 0.3 or 0.5 eV (5 or 48%) higher. Of eight with a partial or stray path, it lowered one by 1.05 eV (75% of those barriers' mean). Of 11 with no barrier, it gave a saddle in one. ", "Energies are electronic ones, extrapolated to no smearing, with no zero-point, thermal or entropy terms and no spin–orbit coupling. They hold for this slab and coverage, and the slab's size wasn't varied for this case."], "reacting_bonds": {"mechanism_searched": "The molecule's Br is drawn towards Y, but may end elsewhere. Its H is drawn towards O, but may end elsewhere.", "site_and_mechanism": "over two bonded atoms", "bonds_to_break": ["Br121–H122"], "pairs_that_the_search_drew_together": ["Y103–Br121", "O118–H122"]}, "outcome": "No barrier was found along this path. DFT followed it downhill to the reacted state. It starts 0.34 eV below the reactants apart, with the gas's nearest atom 2.4 Å from one of the surface's.", "values": [{"quantity": "barrier from the path's start to its end", "definition": "No saddle was found, in r²SCAN+rVV10. The other methods didn't test that.", "eV": {"r²SCAN+rVV10": 0.0}}, {"quantity": "reaction energy", "definition": "The energy of the path's end less that of the reactants apart. It's negative where the step releases energy. The product is the minimum in which this path ends, and may not be the lowest.", "eV": {"r²SCAN+rVV10": -3.65, "HSE06-D3(BJ)": -3.76, "rev-vdW-DF2": -3.34, "RPBE": -2.78}, "agreement": "The slab's 3 methods with dispersion agree on the sign, and span 0.42 eV, or 12% of r²SCAN+rVV10's value. RPBE, without dispersion, has the same sign as r²SCAN+rVV10.", "zero_point_term_to_add_eV": {"r²SCAN+rVV10": 0.14}}], "notes": ["A separate search over sites and conformers found no product of this equation alone that lies more than 0.05 eV below this path's."], "states": {"about": "All of these are r²SCAN+rVV10's, unless a key names another method. An atom's number is its place in the cell, and a bonded neighbour is any atom within about 1.3 times the sum of the covalent radii, which at a saddle can be a mere contact. Energies count from the surface before the step, with any arriving gas far away. Stiff vibrations are the harmonic ones above 1300 cm⁻¹, of the atoms around the reacting bonds alone. A slab's gap and edges are those of the whole thin slab at its k-points, surface states and underside included, so they aren't the material's own. Where a molecule has no bound empty level, its LUMO is a state of its box. The dipole is the whole cell's, and is positive where its positive end is on top. Bader's charges are from VASP's smooth valence density, in basins that critic2 found, and in tests lay up to 0.23 e from those of our DFT code (about 6% of Si's, and 10% of H's). ", "in_order": [{"state": "the surface before the step", "is": "a minimum", "bonded_neighbours_Å": {"Y103": "O83 2.17, O118 2.18, O115 2.23, O85 2.26, O88 2.30", "O118": "Y103 2.18, Y95 2.20, Y100 2.21"}, "bader_charges_e": {"Y103": 2.17, "O118": -1.43}, "gap_eV": {"r²SCAN+rVV10": 3.49, "HSE06-D3(BJ)": 4.36}, "band_edges_from_the_vacuum_eV": {"r²SCAN+rVV10": {"highest_filled": -5.72, "lowest_empty": -2.22}, "HSE06-D3(BJ)": {"highest_filled": -6.38, "lowest_empty": -2.01}}, "dipole_e_Å": -0.02}, {"state": "the arriving gas", "is": "a molecule of HBr", "lengths_Å": {"Br121–H122": 1.42}, "stiff_vibrations_per_cm": [2650], "bonded_neighbours_Å": {"Br121": "H122 1.42", "H122": "Br121 1.42"}, "bader_charges_e": {"Br121": -0.13, "H122": 0.13}, "homo_lumo_gap_eV": {"r²SCAN+rVV10": 6.77, "HSE06-D3(BJ)": 7.31}}, {"state": "the path's start", "is": "no minimum, but the point from which DFT's free relaxation began, as the potential's search placed it", "energy_eV": -0.34, "lengths_Å": {"Br121–H122": 1.44, "Y103–Br121": 4.53, "O118–H122": 2.41}}, {"state": "the path's end", "is": "a minimum", "energy_eV": -3.65, "lengths_Å": {"Br121–H122": 3.73, "Y103–Br121": 3.02, "O118–H122": 0.96}, "stiff_vibrations_per_cm": [3808], "bonded_neighbours_Å": {"Y103": "O88 2.19, O115 2.21, O83 2.23, O85 2.25, O118 2.42, Br121 3.02", "O118": "H122 0.96, Y100 2.39, Y95 2.40, Y103 2.42", "Br121": "Y103 3.02, Y99 3.09, Y97 3.15", "H122": "O118 0.96"}, "bader_charges_e": {"Y103": 2.2, "O118": -1.44, "Br121": -0.8, "H122": 0.66, "sum over the atoms from the gas": -0.14}, "gap_eV": {"r²SCAN+rVV10": 3.52, "HSE06-D3(BJ)": 4.38}, "dipole_e_Å": -0.13, "other_bonds_since_the_reactants": "Y97–Br121 and Y99–Br121 formed"}]}, "structures": {"about": "Positions in Å of the reacting groups and the atoms that hold them, with the vacuum along +z. The minima and saddles are r²SCAN+rVV10's. The slab is periodic in its plane, so two bonded atoms may be printed a cell apart.", "the path's start": "O83 13.21 0.93 11.98; O85 11.11 -1.81 12.25; O88 9.47 0.75 12.41; Y95 13.08 -2.95 13.03; Y97 9.67 -3.42 12.79; Y99 7.38 0.08 13.01; Y100 14.96 0.01 13.31; Y103 11.55 0.20 13.19; O115 11.37 2.35 13.73; O118 13.14 -1.00 14.13; Br121 12.15 -0.09 17.67; H122 12.81 -0.52 16.47", "the path's end": "O83 13.17 0.87 12.03; O85 11.21 -1.81 12.23; O88 9.50 0.80 12.33; Y95 13.09 -3.03 12.90; Y97 9.68 -3.34 12.88; Y99 7.48 0.01 13.10; Y100 15.03 0.06 13.19; Y103 11.40 0.20 13.23; O115 11.35 2.35 13.74; O118 13.20 -1.05 14.25; Br121 9.49 -1.15 15.13; H122 13.22 -1.20 15.20"}, "run_times": ["search for the step's paths with the learned potential PET-MAD and D3(BJ) (122 atoms): 2,292 s on 16 vCPUs (AMD EPYC).", "starts for a second search with the learned potential PET-MAD and D3(BJ) (122 atoms): 351 s on 8 vCPUs (AMD EPYC).", "searches for saddles and their ends with a learned potential, and not DFT (122 atoms): 14 s on one shared H100.", "r²SCAN+rVV10 relaxation in VASP, with the learned potential PET-MAD choosing the steps, 4 runs (120 to 122 atoms): 600 to 1,459 s each on 32 vCPUs (AMD EPYC, Intel Xeon).", "r²SCAN+rVV10 single point in VASP, after a rough start in RPBE, 6 runs (120 to 122 atoms): 585 to 918 s each on 32 vCPUs (AMD EPYC, Intel Xeon).", "r²SCAN+rVV10 relaxation of a molecule in VASP, with the learned potential PET-MAD choosing the steps (2 atoms): 61 s on 8 vCPUs (AMD EPYC).", "r²SCAN+rVV10 single point of a molecule in VASP, after a rough start in RPBE (2 atoms): 95 s on 8 vCPUs (AMD EPYC).", "r²SCAN+rVV10 search for saddles and their ends in VASP, with the learned potential PET-MAD choosing the steps (122 atoms): 3,420 s on 32 vCPUs (AMD EPYC).", "search for the lowest product with the learned potential PET-MAD and D3(BJ) (122 atoms): 283 s on 16 vCPUs (Intel Xeon).", "rev-vdW-DF2 single point of a molecule in VASP, after a rough start in RPBE (2 atoms): 32 s on 8 vCPUs (AMD EPYC).", "RPBE single point of a molecule in VASP, after a rough start in RPBE (2 atoms): 15 s on 8 vCPUs (AMD EPYC).", "HSE06-D3(BJ) single point of a molecule in VASP, after a rough start in RPBE (2 atoms): 23 s on 8 vCPUs (AMD EPYC).", "rev-vdW-DF2 single point in VASP, after a rough start in RPBE, 2 runs (120 to 122 atoms): 494 to 947 s each on 16 vCPUs (AMD EPYC, Intel Xeon).", "RPBE single point in VASP, after a rough start in RPBE, 2 runs (120 to 122 atoms): 422 to 778 s each on 16 vCPUs (AMD EPYC, Intel Xeon).", "HSE06-D3(BJ) single point in VASP, after a rough start in RPBE, 2 runs (120 to 122 atoms): 1,486 to 1,695 s each on 32 vCPUs (AMD EPYC, Intel Xeon).", "r²SCAN+rVV10 force constants by finite differences in VASP, 2 runs (120 to 122 atoms): 12,510 to 14,469 s each on 32 vCPUs (AMD EPYC).", "r²SCAN+rVV10 force constants by finite differences in VASP (2 atoms): 238 s on 8 vCPUs (AMD EPYC)."]}